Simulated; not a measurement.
{"formula": "SrMg2As2", "space_group": "P-3m1", "property": "lattice thermal conductivity", "of": {"temperature_K": 300}, "method": {"name": "the phonons' Boltzmann equation with three-phonon, four-phonon and isotope scattering, and wave-like tunnelling between branches, on forces from r²SCAN+rVV10", "program": "The DFT code, phono3py 4.13 and FourPhonon 1.3, with our own scripts for the force constants", "known_error": "In our test of r²SCAN near 300 K on 44 crystals that are bonded in three dimensions, it lay typically 13% above single crystals' measured values and 50% above polycrystals', and one in ten was off by a factor of 2."}, "notes": ["The crystal is taken as perfectly ordered, and any mixing of its elements on one kind of site, as in a solid solution, would usually lower the conductivity, and greatly if their masses differ widely.", "The conductivity is a mean over directions, for the perfect lattice as it is at 0 K, whether or not that survives to this temperature.", "The force constants were fitted to the forces in 114 randomly displaced supercells, with Born charges found by perturbation theory with r²SCAN.", "The strongest bonds set the cubic forces' share, which says little of a loosely held atom.", "The carriers' medians are weighted by the heat that each mode carries, and that of the free path needn't be the product of the other two. These medians follow whichever modes still carry the heat, so more scattering can raise them.", "Branches are counted from the lowest at each wavevector.", "The phonons' mesh has 2,601 wavevectors, and a listed mode's share of the heat is that of all its equivalent wavevectors together. The modes nearest Γ also stand for the longer waves that the mesh misses, so their shares, and those of the lowest frequencies, depend on the mesh.", "Tunnelling between branches is in the conductivity, and is left out of the shares of the heat and of the medians. Tunnelling isn't calculated again for any figure in grains, with one isotope or without four-phonon scattering.", "The grains' walls are taken to scatter every phonon.", "Wavevectors q are in the reciprocal axes of the conventional cell.", "The remaining notes are on the crystal's structure and ground state.", "The gap in r²SCAN+rVV10 is typically 20 to 30% too narrow, by our tests."], "structure": {"cell": {"a": 4.402, "c": 7.381}, "sites": [["Sr", "1a", 0, 0, 0], ["Mg", "2d", "1/3", "2/3", 0.3714], ["As", "2d", "1/3", "2/3", 0.7381]], "relaxed_in": "r²SCAN+rVV10", "starting_structure": "a calculated one from the Materials Project"}, "values": {"conductivity_W_per_m_K": 8.7, "conductivity_by_axis_W_per_m_K": {"a": 8.9, "b": 8.9, "c": 8.3}, "isotopically_pure_conductivity_W_per_m_K": 8.8, "conductivity_in_100_nm_grains_W_per_m_K": 5.6, "lattice_thermal_diffusivity_mm2_per_s": 5.6, "isochoric_heat_capacity_MJ_per_m3_K": 1.56, "heat_carriers": {"median_free_path_nm": 40, "median_speed_km_per_s": 2.6, "median_lifetime_ps": 16, "percent_of_heat_capacity_that_carries_half_the_heat": 2.8}, "frequency_below_which_heat_is_carried_cm-1": {"50%": 75, "90%": 123}, "percent_of_heat_by_frequency_cm-1": {"0 to 20": 4, "20 to 40": 17, "40 to 60": 15, "60 to 80": 19, "80 to 100": 24, "100 to 120": 11, "120 to 140": 5, "140 to 160": 3, "over 160": 3}, "percent_of_heat_by_branch": {"1": 32, "2": 22, "3": 25, "4": 6, "5": 6, "6": 2, "7 to 15": 7}, "modes_that_carry_the_most_heat": [{"branch": 3, "at": "q = (1/17, 0, 0)", "equivalent_wavevectors": 6, "frequency_cm-1": 27, "speed_km_per_s": 5.2, "lifetime_ps": 65, "percent_of_heat": 2.9}, {"branch": 2, "at": "q = (1/17, 0, 1/9)", "equivalent_wavevectors": 6, "frequency_cm-1": 22, "speed_km_per_s": 3.0, "lifetime_ps": 170, "percent_of_heat": 2.3}, {"branch": 1, "at": "q = (1/17, 0, 0)", "equivalent_wavevectors": 6, "frequency_cm-1": 16, "speed_km_per_s": 3.1, "lifetime_ps": 130, "percent_of_heat": 2.0}, {"branch": 3, "at": "q = (0, 0, 1/9)", "equivalent_wavevectors": 2, "frequency_cm-1": 25, "speed_km_per_s": 4.9, "lifetime_ps": 110, "percent_of_heat": 1.6}, {"branch": 1, "at": "q = (0, 1/17, 1/9)", "equivalent_wavevectors": 6, "frequency_cm-1": 23, "speed_km_per_s": 3.1, "lifetime_ps": 120, "percent_of_heat": 1.6}, {"branch": 1, "at": "q = (1/17, 0, 1/9)", "equivalent_wavevectors": 6, "frequency_cm-1": 22, "speed_km_per_s": 3.0, "lifetime_ps": 110, "percent_of_heat": 1.5}, {"branch": 1, "at": "q = (1/17, 1/17, 0)", "equivalent_wavevectors": 6, "frequency_cm-1": 27, "speed_km_per_s": 3.0, "lifetime_ps": 120, "percent_of_heat": 1.3}, {"branch": 2, "at": "q = (1/17, 0, 0)", "equivalent_wavevectors": 6, "frequency_cm-1": 18, "speed_km_per_s": 3.4, "lifetime_ps": 64, "percent_of_heat": 1.2}], "heat_capacity_weighted_anharmonic_linewidth_percent_of_frequency": 0.87, "cubic_forces_at_classical_thermal_displacements_percent_of_harmonic": 18, "four_phonon_percent_of_heat_carrying_phonons_scattering": 8, "tunnelling_percent_of_conductivity": 1}, "ground_state": {"method": "r²SCAN+rVV10", "program": "dft", "energy_above_hull_meV_per_atom": 0, "magnetic_order": "none"}, "notes_on_the_results": {"notes": ["The conductivity would be 10% higher without four-phonon scattering, and 2% lower in the relaxation-time approximation.", "Our own correction for the longest sound waves, which phono3py's mesh samples poorly, gives 7% of the conductivity.", "A separate calculation of its harmonic spectrum, by frozen waves, found no imaginary mode at its own wavevectors."]}, "run_times": {"this_property": ["Drawing of randomly displaced supercells: 1 s on 4 vCPUs (AMD EPYC).", "r²SCAN+rVV10 single point, 104 runs: from 24 s (20 atoms, 2×2×2 k-mesh) to 1.7 min (30 atoms, 8 k-points) on 4 vCPUs, summing to 87 min.", "r²SCAN+rVV10 single point, 14 runs: from 11 s (20 atoms, 24 k-points) to 38 s (30 atoms, 3×3×3 k-mesh) on 16 vCPUs, summing to 4.9 min.", "r²SCAN DFPT permittivity and Born charges with their ground state (5 atoms, 144 k-points, 600-point k-mesh for the field's response in a reduced basis): 1.7 min on 4 vCPUs (AMD EPYC).", "phono3py and FourPhonon, phonon Boltzmann transport with three-phonon scattering and randomly sampled four-phonon processes, after a fit of force constants to given forces (5 atoms, 2,601 three-phonon q-points): 2.9 min on 16 vCPUs (Intel Xeon).", "Together these used 8.0 vCPU-hours."]}}